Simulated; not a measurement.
{"formula": "CaWO4", "space_group": "I4_1/a", "property": "point defect", "of": {"defect": "N on O's site"}, "method": {"name": "HSE06 supercell at one k-point, with the atoms held where r²SCAN left them after a search in PBEsol, and corrected for its size", "program": "VASP 6.6.1, with our DFT code for the band gap and the permittivities, and pydefect 0.10.1 for the correction", "known_error": "Only two deep acceptors' levels were checked, which were 0.06 and 0.13 eV deeper than measured."}, "notes": ["Only the nearest neighbours are listed, so longer bonds may be left out.", "The remaining notes are on the crystal's structure and ground state.", "In a wide-gap oxide of Ti, V, Nb, Ta, Mo or W, the gap in r²SCAN is typically 0 to 15% below the measured edge of absorption, by our tests."], "caution": "Some of these results are doubtful; see the notes after them.", "values": {"host_band_gap_eV": 5.68, "stable_charges": [3, 2, 1, 0, -1], "transition_levels": [{"charges": "+3/+2", "above_valence_band_eV": 0.93, "below_conduction_band_eV": 4.76}, {"charges": "+2/+1", "above_valence_band_eV": 1.58, "below_conduction_band_eV": 4.1}, {"charges": "+1/0", "above_valence_band_eV": 2.04, "below_conduction_band_eV": 3.65}, {"charges": "0/-1", "above_valence_band_eV": 2.23, "below_conduction_band_eV": 3.46}]}, "structure": {"origin_choice": 2, "cell": {"a": 5.243, "c": 11.341}, "sites": [["Ca", "4a", 0, 0.25, 0.125], ["W", "4b", 0, 0.25, 0.625], ["O", "16f", 0.1535, 0.0087, 0.711]], "relaxed_in": "r²SCAN", "starting_structure": "a calculated one from the Materials Project"}, "ground_state": {"method": "r²SCAN", "program": "our DFT code", "energy_above_hull_meV_per_atom": 0, "magnetic_order": "none"}, "notes_on_the_results": {"notes": ["Charges from +3 to −1 were calculated, in a supercell of 60 atoms whose images lie 10.0 Å apart. There, at one mean-value k-point, away from Γ, VASP relaxed 15 defect structures with PBEsol, and then, with r²SCAN, the best at each charge that the defect held. A relaxation stops, often at its first step in the second functional, once it is predicted to gain under 4 meV more in the first or 8 meV in the second, and that gain is counted. One that runs out of steps may have up to 50 meV left. The size correction (after Kumagai and Oba) uses a static permittivity of 9.3 to 10.9 by axis. Of two sites it is on the one that is lowest at a charge of −1, by 0.00 eV in PBEsol. Its other charges were started only there, and on another site its levels may differ.", "VASP then ran HSE06 on five of the defect's structures and on the perfect cell, with the atoms held. Those are the states that were stable in r²SCAN or might become so, and the hybrid hasn't tested any other charge. The valence-band top is the perfect cell's highest level, moved by r²SCAN's step from its k-point to the true top, and the gap of 5.7 eV is HSE06's by our DFT code. These values leave out spin–orbit coupling, which narrows the ground state's gap by 0.04 eV.", "As the Fermi level rises through the gap, the defect's charge goes from +3 to +2, then +1, then 0, then −1. (+3/+2) lies 0.93 eV above the valence-band top and 4.76 eV below the conduction-band bottom. (+2/+1) lies 1.58 eV above the valence-band top and 4.10 eV below the conduction-band bottom. (+1/0) lies 2.04 eV above the valence-band top and 3.65 eV below the conduction-band bottom. (0/−1) lies 2.23 eV above the valence-band top and 3.46 eV below the conduction-band bottom.", "Counting from the valence-band top, the study from r²SCAN's energies, in the same gap, has (+3/+2) at 0.83 eV; (+2/+1) at 1.52 eV; (+1/0) at 1.72 eV; (0/−1) at 2.29 eV.", "At a charge of −1, it has 1 W at 1.79 Å, where O had 1 W at 1.79 Å, and lies 0.3 Å off the site. At a charge of 0, with one unpaired electron and 62% of the atoms' spin on one N, it has 1 W at 1.84 Å, where O had 1 W at 1.79 Å. At a charge of +1, it has 1 O at 1.46 Å and 1 W at 1.91 Å, where O had 1 W at 1.79 Å, and lies 0.4 Å off the site, and one O atom has moved 1.0 Å towards the defect's site. At a charge of +2, with one unpaired electron and 80% of the atoms' spin on one N and one O, it has 1 O at 1.33 Å, where O had 1 W at 1.79 Å, and lies 0.4 Å off the site, and one O atom has moved 1.1 Å towards the defect's site. At a charge of +3, it has 1 O at 1.25 Å, where O had 1 W at 1.79 Å, and lies 0.7 Å off the site, and one O atom has moved 1.2 Å towards the defect's site.", "At a charge of +3, HSE06 leaves a force of 1.4 eV/Å, net of any in the perfect cell, on an atom, so that state might gain up to some tenths of an eV by relaxing.", "The charge 0 is stable by only 0.09 eV, which is within this method's error, so it may not be stable at all. In such a compound of W, HSE06's gap may be too wide as well as too narrow, and the levels' depths err with it.", "The remaining notes are on the crystal's structure and ground state.", "The crystal's relaxation began in space group C2/c with 12 atoms in the primitive cell, and ended within 0.03 Å of the higher symmetry of space group I4_1/a.", "An estimate puts this formula's other structure higher. It rests on a stored DFT result in our DFT code's r²SCAN+rVV10, shifted by a fit to the scale of our DFT code's r²SCAN. Only the shift depends on a structure that a learned potential relaxed."]}, "run_times": {"this_property": ["Our DFT code, r²SCAN single point, 2 runs (12 atoms): 8 s (60 k-points) and 14 s (245 k-points) on 4 vCPUs (AMD EPYC).", "Our DFT code, HSE06 single point with band energies (12 atoms, 32 k-points, bands at 2 k-points): 32 s on 16 vCPUs (AMD EPYC).", "Our DFT code, r²SCAN single point with band energies (12 atoms, 128 k-points, bands at 4 k-points): 10 s on 4 vCPUs (AMD EPYC).", "Our DFT code, r²SCAN DFPT Γ-point phonons, permittivity and Born charges with their ground state (12 atoms, 60 k-points, 60-point k-mesh for the density and further k-points of its own for the field's response): 18 s on 16 vCPUs (AMD EPYC).", "pydefect, finite-size charge corrections, 20 runs: 1 to 3 s each on 4 vCPUs (AMD EPYC), summing to 41 s.", "Its runs, timed or not, include those on the perfect crystal, and the semilocal search for the defect's structures."]}}